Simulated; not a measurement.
{"formula": "Ni7SnSb2", "space_group": "I4/mmm", "property": "electric field gradients and quadrupole couplings", "method": {"name": "r²SCAN", "program": "our DFT code", "known_error": "In our tests on 74 crystals, 83 quadrupole couplings of various elements lay typically 10% from the measured ones, and within 25% four times in five, though small ones can be far off."}, "notes": ["The gradients are for atoms at rest. Vzz is the tensor's principal value of largest size. A coupling is the size of eQVzz/h, for the isotope's tabulated quadrupole moment Q (Stone, IAEA, INDC(NDS)-0833, 2021). A site's number counts its element's sites in the structure's order.", "Spin–orbit coupling is left out, which can move the gradients at and beside Sn and Sb. In our tests it moved some heavy elements' by next to nothing, and Bi's in Bi₂Se₃ by over half."], "caution": "Some of these results are doubtful; see the notes after them.", "structure": {"cell": {"a": 3.685, "c": 21.209}, "sites": [["Ni", "2a", 0, 0, 0], ["Ni", "4d", 0, 0.5, 0.25], ["Ni", "8g", 0, 0.5, 0.086], ["Sn", "2b", 0, 0, 0.5], ["Sb", "4e", 0, 0, 0.1677]], "relaxed_in": "r²SCAN", "starting_structure": "a calculated one from the Alexandria database"}, "values": {"sites": {"Ni1": {"Vzz_1e21_V_per_m2": -3.13, "asymmetry": 0.0, "isotope": "61Ni", "quadrupole_coupling_size_MHz": 12.3, "highest_NQR_line_MHz": 6.13}, "Ni2": {"Vzz_1e21_V_per_m2": 2.56, "asymmetry": 0.0, "isotope": "61Ni", "quadrupole_coupling_size_MHz": 10.0, "highest_NQR_line_MHz": 5.01}, "Ni3": {"Vzz_1e21_V_per_m2": 2.61, "asymmetry": 0.29, "isotope": "61Ni", "quadrupole_coupling_size_MHz": 10.2, "highest_NQR_line_MHz": 5.18}, "Sn": {"Vzz_1e21_V_per_m2": -2.81, "asymmetry": 0.0}, "Sb": {"Vzz_1e21_V_per_m2": -8.29, "asymmetry": 0.0, "Vzz_axis": "along c", "isotope": "121Sb", "quadrupole_coupling_size_MHz": 109, "highest_NQR_line_MHz": 32.6}}}, "ground_state": {"method": "r²SCAN", "program": "our DFT code", "energy_above_hull_meV_per_atom": 82, "magnetic_order": "none"}, "notes_on_the_results": {"notes": ["By Löwdin's projections, Sb's p orbital along the axis of Vzz holds 1.29 electrons, and the two across it 1.21 each on average. These counts move charge from anions to cations, so they compare only between sites with like neighbours, and to about 0.03 electron. In our tests an imbalance of under 0.2 electron followed the gradient poorly.", "The gradient at Ni1, Ni2 and Ni3 is less sure than the known error says. In our repeats of gradients over 0.3 × 10²¹ V/m² that passed our other checks, our DFT code's and VASP's sizes differed by over a quarter at 17 of 48 sites of Ni and 12 of 44 of Ir, against 4% of all others.", "At Ni1, Ni2, Ni3 and Sn, a coarser mesh of k-points may change the gradient by up to a quarter, or by 0.04 × 10²¹ V/m² where it is small."]}, "run_times": {"this_property": ["Our DFT code, r²SCAN single point with electric field gradients (10 atoms, 3,125 k-points): 21 s on 16 vCPUs (AMD EPYC).", "Our DFT code, r²SCAN single point with electric field gradients (10 atoms, 1,323 k-points): 50 s on 4 vCPUs (Intel Xeon).", "Our DFT code, r²SCAN single point (10 atoms, 675 k-points): 49 s on 4 vCPUs (Intel Xeon).", "Together these used 12 vCPU-minutes."]}}